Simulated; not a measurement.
{"formula": "Co(C2H8N2)(C2O4)", "space_group": "P-1", "property": "relaxed structure and formation energy", "method": {"name": "r²SCAN+rVV10", "program": "dft", "known_error": "On molecular and organic crystals with hydrogen in our tests, none with a Hubbard U, it put 14 formation energies 0.1 eV per atom below their measured enthalpies, and made volumes 5% too small, on average. Its competing phases and elements may have used one too. Put on one zero, their energies agreed within 0.13 meV per atom in nine of ten, but about one magnetic run in fifty ended in another state."}, "notes": ["A learned potential took the relaxation's first steps, and DFT finished it. No distortion of lower symmetry was looked for, except any that an order of spins or orbitals brings, so the crystal may be unstable against one.", "The hull is built from a list of measured and predicted phases of these elements, in the same method. Most of those were relaxed by a learned potential and then loosely by DFT, which in a few left the potential's cell as it was.", "In our tests the cohesive energies of 22 transition metals missed by 0.4 eV per atom on average, and a compound carries its elements' errors in proportion.", "The formation energy leaves out zero-point energy, which matters with so much hydrogen, and in our tests those of compounds rich in N–H bonds lay 0.06 to 0.19 eV per atom below their measured enthalpies.", "An organic compound can lie far above the hull and still keep, since its bonds change only over high barriers.", "A label such as H1 counts that element's sites, in the structure's order.", "The formation energy is relative to N₂ molecules, H₂ molecules, ferromagnetic fcc Co (lower in r²SCAN+rVV10 than its usual form), graphite and O₂ molecules.", "Another structure of this formula may hold other molecules, as an isomer does, and then isn't a form of the same compound.", "Its gap is called direct or indirect in the zone of the magnetic cell, which is twice as large as the crystal's primitive cell and folds its bands.", "Without a U, the gap in r²SCAN+rVV10 of a compound with moments on an open d shell can be several times too narrow.", "r²SCAN+rVV10 can choose the wrong magnetic order, or give one to a crystal that really has none."], "values": {"formation_energy_eV_per_atom": -0.62, "energy_above_hull_meV_per_atom": 104, "cohesive_energy_eV_per_atom": 4.59, "band_gap_eV": 1.85, "gap_is_direct": true, "least_direct_gap_eV": 1.85, "density_g_per_cm3": 2.16, "volume_Å3_per_atom": 8.37, "magnetic_order": "antiferromagnetic", "kind_of_order_is_decided_in_this_method": true, "net_moment_μB_per_formula_unit": 0.0, "dimensions_of_bonding": 2, "is_polar": false, "nearest_neighbours_Å": {"N–H": 1.02, "H–C": 1.09, "C–O": 1.25, "Co–O": 2.1}, "neighbours": {"N": "2 H at 1.02 Å (107° apart), 1 C at 1.47 Å and 1 Co at 2.15 Å (C–N–Co 118°)", "H1 and H3": "1 C at 1.09 Å", "H2": "1 N at 1.02 Å, facing 1 O at 2.41 Å (N–H···O 133°)", "H4": "1 N at 1.02 Å, facing 1 O at 2.11 Å (N–H···O 156°)", "Co": "4 O (2 at 2.10 and 2 at 2.11 Å) and 2 N at 2.15 Å [CoO₄N₂ octahedron, angles 79 to 101°]", "C1": "2 O at 1.25 and 1.26 Å (126° apart) and 1 C at 1.54 Å", "C2": "2 H at 1.09 Å (109° apart), 1 N at 1.47 Å and 1 C at 1.52 Å (N–C–C 113°)", "O1 and O2": "1 C at 1.25 to 1.26 Å and 1 Co at 2.10 to 2.11 Å (C–O–Co 113°)"}, "lowest_mixture_of_other_formulas": [{"formula": "(NH4)2CO3·H2O", "space_group": "Pnma", "share_of_atoms": 0.447, "formation_energy_eV_per_atom": -0.855, "structure_is_from": "OQMD"}, {"formula": "NH4CH2O2N", "space_group": "Ibam", "share_of_atoms": 0.289, "formation_energy_eV_per_atom": -0.731, "structure_is_from": "the Materials Project"}, {"formula": "C", "share_of_atoms": 0.158}, {"formula": "Co3O4", "space_group": "Fd-3m", "share_of_atoms": 0.092, "formation_energy_eV_per_atom": -1.409, "structure_is_from": "the Materials Project"}, {"formula": "Co", "share_of_atoms": 0.013}], "energy_above_that_mixture_meV_per_atom": 104}, "structure": {"cell": {"a": 5.409, "b": 5.468, "c": 5.745, "alpha": 105.33, "beta": 94.31, "gamma": 101.52}, "sites": [["N", "2i", 0.3023, 0.1369, 0.2997], ["H", "2i", 0.2245, 0.8592, 0.4902], ["H", "2i", 0.2514, 0.2725, 0.4353], ["H", "2i", 0.4218, 0.7884, 0.2599], ["H", "2i", 0.4575, 0.2323, 0.2418], ["Co", "1a", 0, 0, 0], ["C", "2i", 0.0974, 0.493, 0.9083], ["C", "2i", 0.3817, 0.9427, 0.4061], ["O", "2i", 0.1632, 0.6895, 0.8332], ["O", "2i", 0.1752, 0.2869, 0.847]], "relaxed_in": "r²SCAN+rVV10", "before_relaxation": {"source": "a measured one from the Crystallography Open Database", "space_group": "C2/m", "cell": {"a": 7.648, "b": 8.299, "c": 5.494, "beta": 108.59}, "sites": [["N", "4i", 0.2978, 0, 0.1343], ["H", "8j", 0.1423, 0.4036, 0.1705], ["H", "8j", 0.1638, 0.4108, 0.763], ["Co", "2a", 0, 0, 0], ["C", "4h", 0, 0.0943, 0.5], ["C", "4i", 0.3954, 0, 0.94], ["O", "8j", 0.0026, 0.1624, 0.2978]]}}, "measured": ["The calculation began from the structure of COD 4509074 (Keene et al., Crystal Growth & Design, 2009, doi:10.1021/cg800769z)."], "notes_on_the_results": {"notes": ["The crystal's relaxation began in space group C2/m with 19 atoms in the primitive cell, and didn't keep that symmetry.", "The strongest bonds, judged by their lengths, form layers, and the shortest contact between those is H–O at 2.11 Å. Between atoms other than H it is N–O at 3.08 Å.", "Another structure of this formula, a measured one (COD 4509074) in space group C2/m, lies 1 meV per atom above the crystal, which counts as a tie, and has nearly the same volume."]}, "run_times": {"relaxation_and_ground_state": ["r²SCAN+rVV10 single point, 9 runs (spin-polarised): from 7 s (19 atoms, 60 k-points) to 13 s (38 atoms, 32 k-points, light settings) on 16 vCPUs (AMD EPYC), summing to 89 s.", "r²SCAN+rVV10 single point (19 atoms, 60 k-points, light settings): 7 s on 4 vCPUs (AMD EPYC).", "r²SCAN+rVV10 relaxation, 6 runs (spin-polarised): from 16 s (19 atoms, 270 k-points, 2 steps) to 77 s (38 atoms, 32 k-points, 15 steps) on 16 vCPUs (AMD EPYC), summing to 4.8 min.", "r²SCAN+rVV10 single point with band energies, 2 runs (38 atoms, 140 k-points, spin-polarised): 58 s (bands at 67 k-points) and 71 s (bands at 131 k-points) on 16 vCPUs (AMD EPYC).", "Together these used 2.3 vCPU-hours."]}}